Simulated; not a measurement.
{"molecule": "WCl3(NH2)", "what": "The cross section and rate for the ionisation of amidotrichlorotungsten by electrons, with its polarisability, in the gas", "formula": "H2Cl3NW", "ligands": {"NH2": "amido"}, "about": "Each species is calculated as one molecule in vacuum, in its lowest form found. Molecules are chosen to fill series, and some have never been made.", "series": ["The ions of MCl3(NH2), in the gas", "The ions of WCl3X, in the gas", "The ions of WClₙ(NH2), in the gas", "The ions of WCl₄₋ₙ(NH2)ₙ, in the gas"], "method": {"structure": "The lowest form found of the neutral, a triplet, from starts that the learned potential OrbMol-v2 proposed. It was relaxed in ωB97X-D3(BJ), in PySCF.", "cross_section": "The binary-encounter-Bethe (BEB) model of Kim and Rudd (Phys. Rev. A 50, 3954), a formula with no fitted constant, on the binding and kinetic energies of Hartree–Fock orbitals from PySCF 2.15.1. Those are in def2-TZVP. The level with the largest share (91%) of the orbital that ωB97X-D3(BJ)'s ion lacks is moved to ωB97M-V's vertical ionisation energy, as is any that lies above that, and the others keep Hartree–Fock's energies, which are often too deep. The rates depend strongly on those levels, so they're rougher than the peak. It's the total over all the ions that a collision gives, but leaves out excitation followed by autoionisation. Orbitals of like energies are listed together. Atoms beyond Ne have that basis uncontracted, and SBKJC core potentials, after Huo and Kim (Chem. Phys. Lett. 319, 576). Ionisation from those cores is left out.", "on_G₀W₀'s_levels": "The same sum, on ωB97X-D3(BJ)'s orbitals in that basis, with their binding energies from PySCF's G₀W₀ (density-fitted, by analytic continuation), and with no level moved. Each estimates a band of the photoelectron spectrum, without spin–orbit coupling, though beyond about 20 eV a real band often breaks up into satellites. Levels that DFT puts deeper than 40 eV only keep DFT's energies, and are marked so. A level's make-up is Löwdin's, in the free atoms' orbitals. Each spin has levels of its own, which only roughly stand for the ion's multiplets.", "dipole_and_polarisability": "ωB97M-V without its VV10 term, in PySCF, with all electrons in x2c-TZVPPall and diffuse functions. The polarisability is the electronic part alone, from the dipole in small static fields."}, "checks_against_measurements": ["On 1 measured peak cross section of a transition metal's compound, BEB on Hartree–Fock's levels is off by 0.30 Å² (2.0%), but that is too few to judge. BEB on G₀W₀'s levels is off by 9.7%.", "The rates, and the cross sections away from the peak, aren't checked.", "On 23 measured first photoelectron bands of transition metals' compounds (mostly closed shells), G₀W₀ is off by a mean of 0.25 eV (2.6%) and at most 0.7 eV, which passes the limit of 5% that was set beforehand. Their deeper levels aren't checked.", "On 16 measured polarisabilities (of hydrides, halides, three metallocenes and OsO4), ωB97M-V is off by a mean of 0.31 Å³ (3.6%), which passes the limit of 6% that was set beforehand, as do its trends. It had no case like this one, so this counts as unchecked."], "vertical_ionisation_energy_eV": {"ωB97M-V": 7.88, "PBE0-D3(BJ)": 7.73, "r²SCAN-D4": 7.55, "B2GP-PLYP-D3(BJ)": 7.56, "CCSD(T)": 7.67}, "Hartree–Fock_orbitals_[binding_eV,kinetic_eV,electrons]": [[9.8, 44.0, 1, "moved to the ionisation energy"], [10.4, 42.4, 1], [12.1, 32.1, 2], [12.3, 27.6, 1], [12.6, 23.7, 2], [13.2, 23.9, 3], [13.5, 23.2, 4], [14.3, 27.1, 2], [14.8, 28.8, 3], [15.1, 25.6, 2], [15.5, 31.2, 1], [16.9, 42.2, 2], [19.2, 35.2, 2], [29.3, 16.0, 4], [29.8, 15.8, 2], [31.5, 50.5, 2], [54.3, 50.1, 3], [57.7, 49.4, 3], [95.1, 37.0, 1], [97.5, 36.4, 1], [424.2, 601.9, 2]], "BEB_cross_section_Å²": {"8 eV": 0.0108, "10 eV": 0.204, "12 eV": 0.466, "15 eV": 1.91, "20 eV": 5.73, "30 eV": 10.8, "50 eV": 15.0, "70 eV": 15.8, "100 eV": 15.4, "200 eV": 12.1, "500 eV": 7.09, "1000 eV": 4.29}, "its_peak": {"eV": 74, "Å²": 15.8}, "BEB_rate_coefficient_for_Maxwellian_electrons_m³_per_s": {"kT = 2 eV": {"value": 3.8e-16, "with_the_methods'_highest_and_lowest_ionisation_energies": [3.8e-16, 4.3e-16]}, "kT = 3 eV": {"value": 3e-15, "with_the_methods'_highest_and_lowest_ionisation_energies": [3e-15, 3.2e-15]}, "kT = 5 eV": {"value": 2e-14, "with_the_methods'_highest_and_lowest_ionisation_energies": [2e-14, 2.1e-14]}, "kT = 10 eV": {"value": 1.1e-13, "with_the_methods'_highest_and_lowest_ionisation_energies": [1.1e-13, 1.1e-13]}}, "on_G₀W₀'s_levels": {"G₀W₀_levels_[binding_eV,kinetic_eV,electrons,make-up]": [[7.7, 45.5, 1, "54% W 5d, 36% Cl 3p"], [8.3, 44.5, 1, "61% W 5d, 32% Cl 3p"], [11.0, 33.8, 1, "51% Cl 3p, 47% N 2p"], [11.1, 35.0, 1, "52% N 2p, 44% Cl 3p"], [11.4, 25.9, 1, "89% Cl 3p"], [11.7, 24.1, 2, "97% Cl 3p"], [12.1, 24.9, 2, "87% Cl 3p"], [12.4, 25.2, 1, "82% Cl 3p"], [12.5, 22.9, 3, "91% Cl 3p"], [12.6, 23.6, 1, "76% Cl 3p, 20% W 5d"], [13.0, 26.7, 2, "74% Cl 3p, 20% W 5d"], [13.4, 28.1, 3, "64% Cl 3p, 28% W 5d"], [13.8, 27.6, 2, "71% Cl 3p"], [14.0, 26.0, 1, "76% Cl 3p"], [15.2, 42.8, 2, "63% N 2p"], [17.7, 35.9, 2, "64% N 2p, 29% H 1s"], [24.6, 16.1, 4, "92% Cl 3s"], [24.9, 16.1, 2, "85% Cl 3s"], [27.2, 51.1, 2, "61% N 2s, 27% H 1s"], [49.6, 50.0, 3, "98% W 5p", "DFT's"], [51.0, 49.7, 3, "98% W 5p", "DFT's"], [86.0, 37.2, 2, "98% W 5s", "DFT's"], [393.0, 601.4, 2, "100% N 1s", "DFT's"]], "BEB_cross_section_Å²": {"8 eV": 0.0235, "10 eV": 0.368, "12 eV": 0.867, "15 eV": 3.36, "20 eV": 7.9, "30 eV": 13.7, "50 eV": 18.0, "70 eV": 18.7, "100 eV": 17.9, "200 eV": 13.9, "500 eV": 8.03, "1000 eV": 4.83}, "its_peak": {"eV": 69, "Å²": 18.7}, "BEB_rate_coefficient_for_Maxwellian_electrons_m³_per_s": {"kT = 2 eV": 6.4e-16, "kT = 3 eV": 4.7e-15, "kT = 5 eV": 2.8e-14, "kT = 10 eV": 1.4e-13}, "agreement": "Its first level, at 7.74 eV, is 1% below ωB97M-V's vertical ionisation energy without its spin–orbit shift. Its peak is 18% above that on Hartree–Fock's levels, and its rate at kT = 3 eV is 56% above theirs."}, "in_ωB97M-V": {"dipole_moment_D": 3.26, "mean_polarisability_Å³": 14.3}, "atoms_in_ωB97X-D3(BJ)_Å": "W 0.000 0.000 0.000; Cl 1.106 1.325 1.469; Cl -0.220 -2.037 0.986; Cl -2.088 0.680 -0.561; N 1.054 -0.648 -1.457; H 1.429 -0.097 -2.218; H 1.299 -1.626 -1.540", "run_times": ["ωB97X-D3(BJ) relaxations of a neutral species, with its vibrations, and its single points in four functionals and with spin–orbit coupling, and its ions at that structure, its Hartree–Fock orbitals and its dipole in small fields, in PySCF (7 atoms): 1,298 s on 8 vCPUs (AMD EPYC).", "ωB97X-D3(BJ) single points of a neutral and its cation, with the neutral's Hartree–Fock orbitals and G0W0 levels, in PySCF (7 atoms): 70 s on 4 vCPUs (AMD EPYC)."]}